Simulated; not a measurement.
{"formula": "TeSeI2", "space_group": "Cm", "property": "band gap", "method": {"name": "HSE06, without phonons or spin–orbit coupling, but for the values that name the coupling", "program": "dft", "known_error": "In our tests on 27 semiconductors to which it gave under 1 eV, HSE06 missed the measured gap by 0.2 eV on average."}, "notes": ["HSE06's band edges were sought on its k-mesh, at points where the ground state's bands lie at or near their edges, and where its own levels pointed to a narrower gap. So a place that symmetry doesn't fix is usually taken from those bands, and is only rough.", "The change that spin–orbit coupling makes to the gap is from HSE06 made self-consistent with it.", "In our tests on 16 gaps under 4 eV, HSE06 with the coupling was 0.2 eV narrower than measured on average, and it can be 1 eV narrower in an ionic crystal.", "Coordinates of k are in the reciprocal axes of the conventional cell.", "The remaining notes are on the crystal's structure and ground state.", "The ground state's two gaps alone don't show whether spin–orbit coupling has inverted the bands."], "caution": "The crystal's structure or ground state is in some doubt; see the notes after the results.", "structure": {"cell": {"a": 12.516, "b": 3.999, "c": 6.455, "beta": 112.59}, "sites": [["Te", "2a", 0, 0, 0], ["Se", "2a", 0.4207, 0, 0.7112], ["I", "2a", 0.6359, 0, 0.4054], ["I", "2a", 0.8216, 0, 0.1676]], "relaxed_in": "r²SCAN+rVV10", "starting_structure": "a calculated one from the Alexandria database"}, "values": {"band_gap_eV": 0.75, "gap_type": "indirect", "valence_top_at": "near k = (0, 0.14, 0)", "conduction_bottom_at": "zone-boundary point k = (1, 0, 0)", "least_direct_gap_eV": 1.09, "least_direct_gap_at": "near k = (0.35, 0, 0.16)", "band_gap_with_spin_orbit_eV": 0.48, "least_direct_gap_with_spin_orbit_eV": 0.76}, "ground_state": {"method": "r²SCAN+rVV10", "program": "dft", "energy_above_hull_meV_per_atom": 72, "band_gap_eV": 0.41, "band_gap_with_spin_orbit_eV": 0.18, "magnetic_order": "none"}, "notes_on_the_results": {"notes": ["The remaining notes are on the crystal's structure and ground state.", "The crystal's relaxation moved far from the starting structure."]}, "run_times": {"this_property": ["HSE06 single point with band energies, 2 runs (4 atoms): 23 s (80 k-points, bands at 2 k-points) and 28 s (135 k-points, bands at 4 k-points) on 16 vCPUs (Intel Xeon).", "HSE06+SOC single point with band energies, 4 runs (4 atoms, 80 k-points): from 1.8 min (bands at 17 k-points) to 3.9 min (bands at 9 k-points) on 16 vCPUs, summing to 12 min.", "Together these used 3.4 vCPU-hours."]}}